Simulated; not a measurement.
{"formula": "Cr2C", "space_group": "R-3m", "property": "electric field gradients and quadrupole couplings", "method": {"name": "r²SCAN", "program": "dft", "known_error": "In our tests on 74 crystals, none a known magnet or with a U, 83 quadrupole couplings lay typically 10% from the measured ones, but small ones can be far off, and in four salts with nearly degenerate d orbitals Fe's Mössbauer splittings were mostly 1.6 to 3 times too large."}, "notes": ["The gradients are for atoms at rest. Vzz is the tensor's principal value of largest size. A coupling is the size of eQVzz/h, for the isotope's tabulated quadrupole moment Q (Stone, IAEA, INDC(NDS)-0833, 2021).", "The gradients are those of the magnetic state, whose order, uneven filling of the orbitals or slight distortion can give a site a gradient or an asymmetry that the structure's symmetry forbids. Where it makes a site's atoms differ, the largest is given. An NQR line leaves out the hyperfine field of that order, which would split it.", "The remaining notes are on the crystal's structure and ground state.", "r²SCAN puts the magnetic metals Cr, Fe and Co too low in energy beside many of their compounds, so one that has been made can seem unstable, most of all where that element is among its competing phases.", "r²SCAN can choose the wrong magnetic order, or give one to a crystal that really has none."], "caution": "The crystal's structure or ground state is in some doubt; see the notes after the results.", "structure": {"cell": {"a": 2.954, "c": 13.031}, "sites": [["Cr", "6c", 0, 0, 0.2519], ["C", "3a", 0, 0, 0]], "relaxed_in": "r²SCAN", "starting_structure": "a calculated one from the Alexandria database"}, "values": {"sites": {"Cr": {"Vzz_1e21_V_per_m2": -0.49, "asymmetry": 0.0, "Vzz_axis": "along c", "isotope": "53Cr", "quadrupole_coupling_size_MHz": 1.77, "highest_NQR_line_MHz": 0.883}, "C": {"Vzz_1e21_V_per_m2": 0.37, "asymmetry": 0.0}}}, "ground_state": {"method": "r²SCAN", "program": "dft", "energy_above_hull_meV_per_atom": 71, "magnetic_order": "antiferromagnetic"}, "notes_on_the_results": {"notes": ["By Löwdin's projections, Cr's d orbitals hold 4.96 electrons, and dxy + dx²−y² − (dxz + dyz)/2 − dz² is +0.02, with z along the axis of Vzz. These counts move charge from anions to cations, so they compare only between sites with like neighbours, and to about 0.03 electron. A positive imbalance makes Vzz more positive, but uneven p orbitals, which aren't counted, often outweigh it.", "The remaining notes are on the crystal's structure and ground state.", "Another structure of this formula, one built by analogy with a form of V₂C, in space group Pbcn, lies 65 meV per atom below the crystal.", "Calculated moments can open a gap as narrow as this crystal's in one that is really a metal, as r²SCAN's do in TaSe₂, though a real gap may also be wider."]}, "run_times": {"this_property": ["r²SCAN single point with electric field gradients (3 atoms, 1,323 k-points, spin-polarised): 33 s on 4 vCPUs (Intel Xeon).", "r²SCAN single point (3 atoms, 1,323 k-points, spin-polarised): 39 s on 4 vCPUs (Intel Xeon).", "Together these used 4.8 vCPU-minutes."]}}